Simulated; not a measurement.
{"formula": "Gd2BiO2", "space_group": "I4/mmm", "property": "a calculation that gave no result", "of": {"calculation": "quasi-harmonic phonons", "settings": {"functional": "r2SCAN", "axes": true}}, "method": {"name": "quasi-harmonic phonons, for the crystal as relaxed in r²SCAN", "program": "dft"}, "notes": ["The remaining notes are on the crystal's structure and ground state.", "Without a U, r²SCAN can turn an insulating oxide or halide with moments into a metal.", "r²SCAN can choose the wrong magnetic order in a metal."], "structure": {"cell": {"a": 3.908, "c": 13.643}, "sites": [["Gd", "4e", 0, 0, 0.3335], ["Bi", "2a", 0, 0, 0], ["O", "4d", 0, 0.5, 0.25]], "relaxed_in": "r²SCAN", "starting_structure": "a calculated one from the Materials Project"}, "ground_state": {"method": "r²SCAN", "program": "dft", "energy_above_hull_meV_per_atom": 0, "magnetic_order": "antiferromagnetic"}, "notes_on_the_results": {"notes": ["The expansion isn't settled, since at the volume that the crystal has at rest there is an imaginary mode of 9i cm⁻¹ at q = (1/4, 1/4, 0), which has 98% of its kinetic energy on Bi. The energy's lowest curvature along any of the modes is −0.064 eV/Å², which here the atoms' finite shifts or the k-points could feign, so whether the crystal is unstable isn't known. Also, in the learned potential PET-OMat, which relaxes the structure in place of DFT, the crystal has an imaginary mode of 37i cm⁻¹ at rest or under a slight strain, and in DFT a frozen phonon at q = (1/4, 1/4, 0) that moves Bi the furthest lowers its energy by only 1.5 meV per atom with nothing relaxed. With little or no gap, the k-points can feign a fall of several meV per atom, and we trust one only from 10, so whether the crystal is unstable isn't known. Wavevectors q are in the reciprocal axes of the conventional cell."]}, "run_times": {"this_calculation": ["The learned potential PET-OMat, relaxation, and quasi-harmonic phonons in supercells (5-atom unit cell): 37 s on 4 vCPUs (AMD EPYC).", "The learned potential PET-OMat, search for soft phonons and shears in small supercells, with nothing relaxed (10-atom unit cell, 18 irreducible q-points): 37 s on 4 vCPUs (AMD EPYC).", "The learned potential PET-MAD, search for soft phonons and shears in small supercells, with nothing relaxed (10-atom unit cell, 18 irreducible q-points): 52 s on 4 vCPUs (AMD EPYC).", "r²SCAN single point, 6 runs (spin-polarised): from 29 s (10 atoms, 240 k-points) to 3.6 min (40 atoms, 60 k-points) on 4 vCPUs, summing to 10 min.", "r²SCAN single point, 59 runs (spin-polarised): from 10 s (10 atoms, 480 k-points) to 3.1 min (20 atoms, 72 k-points) on 16 vCPUs, summing to 72 min.", "r²SCAN single point (10 atoms, 480 k-points, spin-polarised): 14 s on 16 vCPUs (AMD EPYC).", "Together these used 20 vCPU-hours."]}}